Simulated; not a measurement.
{"formula": "Sr3Ir2Ge2", "space_group": "Pbcm", "property": "plasma frequency and Fermi velocity", "method": {"name": "r²SCAN", "program": "The DFT code and BoltzTraP2 26.3.1", "known_error": "In our tests on 28 metals, its plasma frequencies missed the measured ones by 13% in the median and were mostly too high, most of all in the magnets Fe and FeSn, at 1.7 and 2.6 times the measured."}, "notes": ["BoltzTraP2 interpolated the bands from 2604 irreducible k-points. The sums over the Fermi surface are at 300 K, without spin–orbit coupling. The plasma frequency is Drude's, unscreened. All electrons are taken to have one mean free path λ, which isn't calculated. Correlations that make electrons heavier are left out."], "values": {"plasma_frequency_eV": 1.89, "rms_fermi_velocity_1e5_m_per_s": 2.86, "resistivity_times_mean_free_path_1e-16_ohm_m2": 42.4, "lowest_plasma_frequency_eV": 1.26, "highest_plasma_frequency_eV": 2.24, "resistivity_times_mean_free_path_along_best_axis_1e-16_ohm_m2": 35.1, "resistivity_times_mean_free_path_along_worst_axis_1e-16_ohm_m2": 71.2}, "structure": {"cell": {"a": 6.083, "b": 8.081, "c": 13.763}, "sites": [["Sr", "4d", 0.1362, 0.227, 0.25], ["Sr", "8e", 0.3642, 0.61, 0.5992], ["Ir", "8e", 0.1326, 0.5242, 0.09], ["Ge", "4c", 0.0875, 0.25, 0], ["Ge", "4d", 0.3287, 0.5772, 0.25]], "relaxed_in": "r²SCAN", "starting_structure": "a calculated one from the Alexandria database"}, "ground_state": {"method": "r²SCAN", "program": "dft", "energy_above_hull_meV_per_atom": 0, "magnetic_order": "none"}, "notes_on_the_results": {"notes": ["The plasma frequency is 2.24 eV along b, 2.03 along c and 1.26 along a, with a root mean square of 1.89. On their own k-mesh, these sums have 0.40 states per eV and atom at the Fermi level.", "The resistivity times λ is 35.1 × 10⁻¹⁶ Ω m² along c, 35.5 along b and 71.2 along a, with a harmonic mean of 42.4."]}, "run_times": {"this_property": ["r²SCAN single point with band energies, 15 runs (28 atoms, 105 k-points): from 47 s (bands at 30 k-points) to 5.1 min (bands at 508 k-points) on 16 vCPUs, summing to 40 min.", "BoltzTraP2, band interpolation and Boltzmann transport, 6 runs (28 atoms, 9 bands): from 2 s (72 irreducible k-points) to 45 s (2,604 irreducible k-points) on 4 vCPUs (AMD EPYC), summing to 62 s.", "Together these used 11 vCPU-hours."]}}